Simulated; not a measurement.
{"series": "The residual resistivity of metals with Sn on sites of the host, about 12 for each 100 of all the crystal's sites", "what_changes": "the host", "about": "These values are gathered from the members' own records, and the series may have further members that aren't given here. A pair of members is compared in the methods that have both. The methods disagree on it if two put it in opposite orders, each by more than any stated margin, and it's otherwise too close to tell if one is within that margin. Signs are counted likewise. A percentage is null where the mean size is within the margin. Agreement between methods doesn't show that they're right.", "quantities": [{"quantity": "the residual resistivity, in µΩ·cm", "methods_and_checks": ["The Kubo–Greenwood formula on plane-wave DFT in VASP, with our own extrapolation from an added scattering rate η to none, in three random supercells of about 200 sites, with their atoms at rest after relaxations by a learned potential and then PBEsol. The cells' scatter leaves a value unsure by several per cent or more, in all the methods alike, so close members' order is unsure. We didn't calculate whether a crystal would hold so much disorder. We compared about 680 of our results with about 3 defects for each 100 sites, in PBEsol, with the dilute limit by another method and program, which they needn't match exactly. In hosts with ample carriers, about 530 defects with no spin gave a median of 0.99 times that limit, with four fifths between 0.78 and 1.22 times, and all between 0.3 and 2.5. Another 70 weak scatterers, whose limit is under 5 µΩ·cm, gave 0.8 to 2.3 times, and 34 that were run with spin 0.2 to 1.9. In semimetals and other hosts with few carriers, 46 gave 0.1 to 3.3 times. That leaves out the cases that we call unresolved and ten whose guests lay in another place, and no larger amount was compared. The functionals share these errors, so their spread is no bound on them. This method narrowly passed its lab check on crystals. r²SCAN (or PBEsol, for three with moments) was off by a factor of 1.32 on average, where our limit for passing is 1.35, against the measured residual resistivities of 21 crystals with 2 to 26% of vacancies or solutes. It gave 0.6 to 1.3 times the measured value, but 3.5 times for one nitride whose perfect crystal is unstable. It put in the right order all ten pairs that differ only in amount, and whose measured values differ by over 20%. None had interstitials or exchanged atoms, and none was of NiAl, TiN, Ru, Mo, Rh or Ir."], "members": [{"member": "Al (fcc), with 12.0 for each 100 of all its sites", "r²SCAN": 3.9, "PBEsol": 3.5, "LDA": 3.5}, {"member": "Ir (fcc), with 12.0 for each 100 of all its sites", "r²SCAN": 59.3, "PBEsol": 57.3, "LDA": 56.5}, {"member": "Mo (bcc), with 12.0 for each 100 of all its sites", "r²SCAN": 104.0, "PBEsol": 98.7, "LDA": 96.9}, {"member": "Rh (fcc), with 12.0 for each 100 of all its sites", "r²SCAN": 45.2, "PBEsol": 44.3, "LDA": 44.0}, {"member": "Ru (hcp), with 12.0 for each 100 of all its sites", "r²SCAN": 86.6, "PBEsol": 85.5, "LDA": 84.6}, {"member": "Ta (bcc), with 12.0 for each 100 of all its sites", "r²SCAN": 83.0, "PBEsol": 78.9, "LDA": 77.2}], "agreement": {"margin": 2.0, "all methods": {"on_each_member's_sign": {"agree": 6, "disagree": 0}, "on_each_pair's_order": {"agree": 15, "disagree": 0}}, "PBEsol against r²SCAN": {"on_each_member's_sign": {"agree": 6, "disagree": 0}, "on_each_pair's_order": {"agree": 15, "disagree": 0}, "mean_difference": -2.3, "mean_absolute_difference_as_percent_of_the_mean_size": 3.6, "mean_absolute_difference_in_changes_between_members_as_percent_of_their_mean_size": 5.4}, "LDA against r²SCAN": {"on_each_member's_sign": {"agree": 6, "disagree": 0}, "on_each_pair's_order": {"agree": 15, "disagree": 0}, "mean_difference": -3.22, "mean_absolute_difference_as_percent_of_the_mean_size": 5.1, "mean_absolute_difference_in_changes_between_members_as_percent_of_their_mean_size": 7.4}}}]}